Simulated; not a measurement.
{"formula": "Cs3Rb3CaCl8", "space_group": "R-3m", "property": "refractive index and optical absorption", "method": {"name": "r²SCAN+rVV10 by independent particles, moved to HSE06's gap, without excitons, local fields, phonons or spin–orbit coupling", "program": "dft", "known_error": "In our tests on 54 crystals with direct gaps over 1.2 eV, it missed the refractive index measured below the gap by 3% on average, while Abbe numbers were about a quarter too high, and absorption near the edge was often only half the measured."}, "notes": ["The onsets rest on HSE06's gap, which is too narrow in such halides, and leave out excitons, which lower a real edge and so take back part of that error. In our tests on five, that gap lay from 1.5 eV under the measured edge of absorption to 0.3 above it.", "The remaining notes are on the crystal's structure and ground state.", "The gap of a halide in r²SCAN+rVV10 is typically 25 to 35% too narrow, by our tests."], "structure": {"cell": {"a": 9.254, "c": 23.723}, "sites": [["Cs", "9d", 0.5, 0, 0.5], ["Rb", "9e", 0.5, 0, 0], ["Ca", "3a", 0, 0, 0], ["Cl", "6c", 0, 0, 0.2559], ["Cl", "18h", 0.1417, 0.8583, 0.0664]], "relaxed_in": "r²SCAN+rVV10", "starting_structure": "a calculated one from the Alexandria database"}, "values": {"refractive_index_at_long_wavelengths": 1.54, "electronic_permittivity": 2.37, "refractive_index_at_589_nm": 1.56, "refractive_index_at_589_nm_by_polarisation": {"across c": 1.55, "along c": 1.56}, "birefringence_at_long_wavelengths": 0.005, "birefringence_at_589_nm": 0.006, "abbe_number": 49, "onset_of_direct_absorption_at_1_per_μm_eV": 6.24, "onset_above_band_gap_eV": 0.04, "onset_of_direct_absorption_at_10_per_μm_eV": 7.26, "direct_absorption_at_589_nm_per_μm": 0, "efficiency_of_an_ideal_solar_cell_0.5_μm_thick_by_direct_absorption_percent": 0.0}, "ground_state": {"method": "r²SCAN+rVV10", "program": "dft", "energy_above_hull_meV_per_atom": 40, "magnetic_order": "none"}, "notes_on_the_results": {"notes": ["Every transition is moved up by 0.79 eV, which makes the least direct gap 6.21 eV, as in HSE06. That is also its band gap.", "The transition across r²SCAN+rVV10's least direct gap, at Γ, is allowed: its Kane energy 2|p|²/m is 3.25 eV, as a mean over polarisations (3.0 across c and 3.7 along c). That is summed over the 3 transitions within about 0.03 eV of the lowest. Another strong transition lies only 0.11 eV higher, and isn't counted.", "The polarisations' onsets lie close together: their spread, from where one reaches 1 per μm to where all do, is 0.03 eV.", "Up to 13 eV, the mean ε₂, smoothed by 0.1 eV, has peaks of 2.8 at 9.2 eV, 2.5 at 9.9 eV, 2.8 at 10.6 eV and 2.2 at 12.4 eV."]}, "run_times": {"this_property": ["HSE06 single point (15 atoms, 2×2×2 k-mesh): 21 s on 16 vCPUs (Intel Xeon).", "r²SCAN+rVV10 single point with independent-particle optics (15 atoms, 3×3×3 k-mesh, 163 bands, k·p interpolation between the k-points): 49 s on 4 vCPUs (Intel Xeon).", "r²SCAN+rVV10 single point with independent-particle optics (15 atoms, 3×3×3 k-mesh, 1 k-point for the optics, 57 empty bands): 44 s on 4 vCPUs (Intel Xeon).", "Together these used 12 vCPU-minutes."]}}